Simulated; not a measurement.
{"formula": "Cu6MnTaS8", "space_group": "P-4m2", "property": "band gap", "method": {"name": "HSE06, without phonons or spin–orbit coupling, but for the values that name the coupling", "program": "dft", "known_error": "In our tests on 44 magnetic insulators of 3d metals, HSE06 missed the measured gap, mostly an edge of absorption, by 0.7 eV on average, and was usually too wide."}, "notes": ["That is with the moments along c, and is only an estimate, since a magnet's band edges may be other states in the two methods.", "The remaining notes are on the crystal's structure and ground state.", "r²SCAN can choose the wrong magnetic order, or give one to a crystal that really has none."], "values": {"band_gap_eV": 1.16, "gap_type": null, "least_direct_gap_eV": null, "band_gap_with_spin_orbit_eV": 1.13}, "structure": {"cell": {"a": 7.698, "c": 5.453}, "sites": [["Cu", "1a", 0, 0, 0], ["Cu", "1b", 0.5, 0.5, 0], ["Cu", "4i", 0.253, 0.253, 0.5], ["Mn", "1c", 0.5, 0.5, 0.5], ["Ta", "1d", 0, 0, 0.5], ["S", "4j", 0.245, 0, 0.2563], ["S", "4k", 0.27, 0.5, 0.268]], "relaxed_in": "r²SCAN", "starting_structure": "a calculated one, made by putting other elements into a structure from the Materials Project or the Crystallography Open Database and relaxing it with the learned potential PET-OMat"}, "ground_state": {"method": "r²SCAN", "program": "dft", "energy_above_hull_meV_per_atom": 19, "band_gap_eV": 0.73, "band_gap_with_spin_orbit_eV": 0.7, "magnetic_order": "antiferromagnetic"}, "notes_on_the_results": {"notes": ["Whether the gap is direct is left open, since the calculated cell, of 32 atoms, is nearly 16 copies of a smaller one, whose bands it folds together.", "The gap with spin–orbit coupling is HSE06's, less the 0.03 eV that the coupling takes from the gap in r²SCAN on this structure."]}, "run_times": {"this_property": ["HSE06 single point with band energies, 2 runs (32 atoms, 12 k-points, bands at 7 k-points, spin-polarised): 2.2 to 2.4 min each on 32 vCPUs (AMD EPYC).", "PBEsol+U single point, 4 runs (32 atoms, 4 k-points, spin-polarised): 16 to 24 s each on 4 vCPUs (AMD EPYC), summing to 82 s.", "PBEsol+U search for the lowest filling of the orbitals (32 atoms, 4 k-points, spin-polarised, light settings): 47 s on 4 vCPUs (AMD EPYC).", "Together these used 2.6 vCPU-hours."]}}